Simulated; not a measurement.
{"formula": "Co4In", "space_group": "I4/m", "property": "magnetic ground state among collinear orders", "method": {"name": "r²SCAN", "program": "dft", "known_error": "On metals of V to Ni other than oxides and halides in our tests, it told rightly whether a magnet has a net moment or is an antiferromagnet in 82 of 96, made strong magnets' net moments 14% too large on average, and gave moments to 13 of 22 that have no magnetic order. Its competing phases and elements may have used any of our builds. Put on one zero, their energies agreed within 0.13 meV per atom in nine of ten, but about one magnetic run in fifty ended in another state."}, "notes": ["The moments are spins alone, and a site's is that within a sphere whose radius is about 0.4 of its atom's shortest bond.", "Moments that are too large can reverse the polarisation's sign, as they do in iron.", "r²SCAN puts the magnetic metals Cr, Fe and Co too low in energy beside many of their compounds, so one that has been made can seem unstable, most of all where that element is among its competing phases.", "In our tests r²SCAN made most magnetic metals' net moments too large, a few by over half. A weak moment can be several times too large, and even a large one may not be real."], "caution": "Some of these results are doubtful; see the notes after them.", "values": {"magnetic_order": "ferromagnetic", "kind_of_order_is_decided_in_this_method": true, "net_moment_μB_per_formula_unit": 6.76, "magnetisation_T": 1.24, "site_moments_μB": {"Co": 1.8, "In": -0.04}, "spin_polarisation_at_fermi_level_percent": -57, "list_of_orders": [{"order": "parallel spins", "energy_meV_per_magnetic_atom": 0}, {"order": "spins opposed in none of the Co–Co pairs at 2.44 Å, none at 2.53 Å and half at 2.70 Å", "energy_meV_per_magnetic_atom": 77}, {"order": "spins opposed in none of the Co–Co pairs at 2.44 Å, none at 2.53 Å and all at 2.70 Å", "energy_meV_per_magnetic_atom": 134}, {"order": "spins opposed in none of the Co–Co pairs at 2.44 Å, half at 2.53 Å and none at 2.70 Å", "energy_meV_per_magnetic_atom": 136}, {"order": "spins opposed in all of the Co–Co pairs at 2.44 Å, half at 2.53 Å and none at 2.70 Å", "energy_meV_per_magnetic_atom": 184}]}, "structure": {"cell": {"a": 5.865, "c": 3.699}, "sites": [["Co", "8h", 0.1874, 0.4105, 0], ["In", "2a", 0, 0, 0]], "relaxed_in": "r²SCAN", "starting_structure": "a calculated one from the Alexandria database"}, "ground_state": {"method": "r²SCAN", "program": "dft", "energy_above_hull_meV_per_atom": 179}, "notes_on_the_results": {"notes": ["By their coarse meshes of k-points, the list's energies can be several meV off.", "The polarisation is averaged over about 0.1 eV, and is negative since it favours the minority spin.", "This is the lowest state found from 11 collinear starts. The list's distances and energies, per Co, are from rougher runs with fewer k-points, on the structure relaxed from parallel spins. With the two compared states relaxed and with the full k-points, the best other state lies 67 meV per Co higher. The list leaves out further states, from +192 up."]}}